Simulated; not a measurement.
{"formula": "CaLaMg4Ir2", "space_group": "Amm2", "property": "orbital make-up of the electronic states", "method": {"name": "r²SCAN, with Löwdin's projections of the states", "program": "our DFT code", "known_error": "In our tests on 61 crystals, our DFT code and VASP agreed within 0.05 eV on a centre and 1 point on a share nine times in ten, but another choice of orbitals often changes a share by 10 to 60% of itself, and typically moves a centre by 0.1 eV, or by 0.3 for an early metal's d and 0.7 for a metal's p."}, "notes": ["Our DFT code projects the states on free atoms' orbitals, made orthogonal by Löwdin's method, and our own script averages over energy, so counts and shares are approximate.", "A shell's centre is the mean energy of the middle 80% of its filled states, over all its element's atoms, and its marks are the means around their 10% and 90% points. Its count includes its share of the bonds, so a formally empty shell has one too.", "Energies are from the Fermi level, and states are counted down to −12 eV, or −17 for La 5d. A shell may have gaps between its marks, so its centre is a mean and needn't be a level. Weight in a distant band can pull a mark far out, and the centre too.", "Densities of states are of both spins, and are converged to about 5%, except beside narrow peaks and in dips. Those at the Fermi level are averaged over about 0.1 eV, so beside a steep edge they take in its tail.", "The empty d shell of Ca is projected on for the shares, and not for the counts.", "The d shells of Ca and La are wide enough to take in part of the neighbours' states, so their weight in the filled states and at the Fermi level can be too high.", "The f shell of La is empty in the free atom, so its count is mixed in from other states, and its weight in the filled states and at the Fermi level depends much on the projection.", "These states are calculated without spin–orbit coupling, which would split Ir 5d."], "caution": "Some of these results are doubtful; see the notes after them.", "values": {"filled_shells": {"La 5d": {"electrons_per_atom": 2.6, "centre_eV": -2.23, "lower_mark_eV": -4.0, "upper_mark_eV": -0.3}, "La 4f": {"electrons_per_atom": 0.2, "centre_eV": -1.76, "lower_mark_eV": -3.0, "upper_mark_eV": -0.2}, "Ir 5d": {"electrons_per_atom": 8.7, "centre_eV": -2.23, "lower_mark_eV": -3.2, "upper_mark_eV": -1.3}}, "states_at_the_fermi_level_per_eV_per_atom": 0.49, "mean_states_per_eV_per_atom_in_ranges_from_the_fermi_level": {"−1.5 to 0 eV": 0.46, "−0.3 to 0 eV": 0.53, "0 to 0.3 eV": 0.59, "0 to 1.5 eV": 0.59}, "shares_at_the_fermi_level_percent": {"La 5d": 25, "Ir 5d": 19, "Ca 3d": 9, "La 4f": 2, "the rest": 44}, "states_at_the_fermi_level_per_eV_per_atom_of_its_element": {"Ca 3d": 0.35, "La 5d": 0.98, "La 4f": 0.094, "Ir 5d": 0.38}}, "structure": {"cell": {"a": 8.236, "b": 4.264, "c": 10.278}, "sites": [["Ca", "2a", 0, 0, 0], ["La", "2b", 0.5, 0, 0.1112], ["Mg", "4c", 0.1832, 0, 0.7182], ["Mg", "4c", 0.3042, 0, 0.3919], ["Ir", "2a", 0, 0, 0.2878], ["Ir", "2b", 0.5, 0, 0.8201]], "relaxed_in": "r²SCAN", "starting_structure": "a calculated one from the Open Quantum Materials Database"}, "ground_state": {"method": "r²SCAN", "program": "our DFT code", "energy_above_hull_meV_per_atom": 21, "magnetic_order": "none"}, "notes_on_the_results": {"notes": ["Within 1.5 eV of the Fermi level the density of states, per eV and atom and averaged over about 0.1 eV, is highest (0.73) at the upper end of that range. Within 1.5 eV of the Fermi level it is lowest (0.29) at −0.90 eV.", "The rest of the states lies in shells that aren't named, such as most elements' outer s, or in no orbital, as between the atoms. At the Fermi level it is so large that the named shells are a poor description. Most metals' empty p shells aren't projected on, so their neighbours' counts and shares take in part of that weight."]}, "run_times": {"this_property": ["Our DFT code, r²SCAN single point with density of states, 2 runs (8 atoms, 405 k-points, 2,312-point k-mesh for the density of states): 48 to 50 s each on 16 vCPUs (AMD EPYC).", "Of these, the runs added for the analysis of the shells (methods run: r²SCAN) used 13 vCPU-minutes.", "Of these, the runs added for the analysis of the Fermi level (methods run: r²SCAN) used 13 vCPU-minutes.", "A calculation may also rest on runs that weren't added for it."]}}